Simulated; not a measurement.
{"title": "H* + H* → H₂(g), at facing atoms of two dimer rows (Si–H and Si–H) on Si(001)-2×1", "sort": "recombinative desorption", "process": "epitaxy on Si from the vapour, or its doping, pretreatment or contamination", "equation": "H* + H* → H₂(g)", "surface": "Si(001)-2×1: rows of dimers, eight to a cell. It is clean but for the reacting site. The site is facing atoms of two dimer rows (Si and Si), which each bear H. In the equation, * marks a group on the surface.", "series": [{"series": "recombinative desorption, as the site changes (reaction: H* + H* → H₂(g); crystal: Si; face: (001)-2×1; cover of the other sites: none)", "what_changes": "the site", "here": "at facing atoms of two dimer rows (Si–H and Si–H)"}, {"series": "recombinative desorption, as the reaction changes (crystal: Si; face: (001)-2×1; cover of the other sites: none; site: facing atoms of two dimer rows)", "what_changes": "the reaction", "here": "H* + H* → H₂(g), at facing atoms of two dimer rows (Si–H and Si–H)"}, {"series": "recombinative desorption, as the crystal changes (reaction: H* + H* → H₂(g); face: (001)-2×1; cover of the other sites: none; site: facing atoms of two dimer rows)", "what_changes": "the crystal", "here": "Si, at facing atoms of two dimer rows (Si–H and Si–H)"}, {"series": "recombinative desorption, as the cover of the other sites changes (reaction: H* + H* → H₂(g); crystal: Si; face: (001)-2×1; at facing atoms of two dimer rows (Si–H and Si–H))", "what_changes": "the cover of the other sites", "here": "none"}, {"series": "recombinative desorption, as the site's atoms change (reaction: H* + H* → H₂(g); crystal: Si; face: (001)-2×1; cover of the other sites: none; site: facing atoms of two dimer rows)", "what_changes": "the site's atoms", "here": "at facing atoms of two dimer rows (Si–H and Si–H)"}], "method": {"slab": "The slab has 7 atomic layers, and was built at the bulk's r²SCAN+rVV10 lattice constants. Its lowest two layers are held, as is the underside's ending of H. The top's reconstruction and cover were chosen, and weren't tested against others. For this record DFT relaxed all but the 64 held atoms of the slab's 146 (Si₁₁₂H₃₄), in a periodic cell of 15.37 by 15.37 Å at 90° (2.36 nm²) that is 22.5 Å high.", "dft": "Plane-wave PAW DFT in our DFT code, with a cutoff of 510 eV (around which the plane waves fade out), the single k-point (0.25, 0.25), Gaussian smearing of 0.02 eV and a dipole correction. Each gas is one molecule in a box, at the same cutoff. Structures were converged on r²SCAN+rVV10's own forces, to 0.03 eV/Å unless a doubt says otherwise, by our optimiser, in which a learned potential only chooses the next point. Each energy is then a single point with a search for lower electronic states, magnetic ones included. The values in HSE06-D3(BJ), rev-vdW-DF2 and RPBE are such single points on r²SCAN+rVV10's structures, and not those methods' own minima or saddles. RPBE has no dispersion term, so can put a state that dispersion binds, as it does a large adsorbed molecule, far too high.", "search": "Paths were searched with the potential PET-MAD (PET-MAD-S 1.6, learned from r²SCAN without spin), with D3(BJ) added. From 1 choice of reacting atoms it relaxed 95 poses with the bonds half made, tried to climb from 1 of them to saddles, and drove the bonds from 10 other starts, and found 11 paths, repeats included. One of the lowest paths was then tried in DFT. Each saddle has a negative curvature in DFT, and was followed down on both sides. A lower path, or another reaction altogether, may exist.", "zero_point_terms": "They are harmonic, from the vibrations of 10 atoms at and around the reacting bonds, with all the others held. Each is for r²SCAN+rVV10's own states, and needn't suit a method whose value is between others."}, "known_errors": ["This sort of step missed our check against measurements. Against 6 measured barriers to the desorption of H₂ from Si, Ge and diamond, and of HCl and HBr from Ge, with zero-point terms added and the lowest of our mechanisms for each, r²SCAN+rVV10 was off by 0.33 eV on average (15% of their mean size), and too high in 4. On the same structures the error was 0.34 eV (15%) in HSE06-D3(BJ), 0.43 eV (19%) in rev-vdW-DF2, 0.49 eV (21%) in RPBE. Of 8 differences over 0.3 eV between those cases, r²SCAN+rVV10 had the right sign in 8, and was off by 0.63 eV (39%) on average. Most of the references rest on desorption peaks with an assumed prefactor, and are uncertain by about 15%. The largest misses, on diamond, are each for one mechanism. ", "In 94 random steps of this kind, a second search with two to four times the tries found a path more than 0.1 eV lower, or one with no barrier, in 6, where barriers averaged 1.0 eV. Six slower ones hadn't ended, and neither search can find a mechanism that wasn't among its routes.", "On our structures, mostly of non-metals, VASP's single points repeated 133 of r²SCAN+rVV10's barriers to 0.008 eV on average (1% of their mean size), and 159 reaction energies to 0.012 eV (1%). A finer k-mesh moved such values by under 0.01 eV on average (under 1%), and by 0.17 eV at most.", "Energies are electronic ones, extrapolated to no smearing, with no zero-point, thermal or entropy terms and no spin–orbit coupling. They hold for this slab and coverage, and the slab's size wasn't varied for this case."], "doubts": ["Some of these results are doubtful; see the notes after them."], "reacting_bonds": {"site_and_mechanism": "the two groups join and leave", "bonds_to_form": ["H145–H146"], "bonds_to_break": ["Si11–H145", "Si10–H146"]}, "outcome": "One saddle was found on the path.", "values": [{"quantity": "barrier", "definition": "The energy of the saddle less that of the surface before the step.", "eV": {"r²SCAN+rVV10": 2.55, "HSE06-D3(BJ)": 2.54, "rev-vdW-DF2": 2.27, "RPBE": 2.35}, "agreement": "The slab's 3 methods with dispersion span 0.28 eV, or 11% of r²SCAN+rVV10's value.", "zero_point_term_to_add_eV": {"r²SCAN+rVV10": -0.15}}, {"quantity": "reverse barrier", "definition": "The energy of the saddle less that of the path's end.", "eV": {"r²SCAN+rVV10": 0.45, "HSE06-D3(BJ)": 0.49, "rev-vdW-DF2": 0.37, "RPBE": 0.44}, "agreement": "The slab's 3 methods with dispersion span 0.12 eV, or 27% of r²SCAN+rVV10's value.", "zero_point_term_to_add_eV": {"r²SCAN+rVV10": -0.03}}, {"quantity": "reaction energy", "definition": "The energy of the products apart less that of the surface before the step. It's negative where the step releases energy. The surface after is the lowest of 3 relaxed forms.", "eV": {"HSE06-D3(BJ)": 1.79, "rev-vdW-DF2": 1.43, "RPBE": 1.29}, "zero_point_term_to_add_eV": {"r²SCAN+rVV10": -0.16}}, {"quantity": "reaction energy before anything leaves", "definition": "The energy of the path's end less that of the surface before the step.", "eV": {"r²SCAN+rVV10": 2.1, "HSE06-D3(BJ)": 2.05}, "zero_point_term_to_add_eV": {"r²SCAN+rVV10": -0.12}}, {"quantity": "desorption energy of what leaves", "definition": "The energy of the products apart less that of the path's end. It includes the surface's relaxation afterwards, and no barrier to it was searched for.", "eV": {"r²SCAN+rVV10": -0.2, "HSE06-D3(BJ)": -0.27}, "zero_point_term_to_add_eV": {"r²SCAN+rVV10": -0.04}}], "rate_constants": {"about": "log₁₀ of rates in s⁻¹ over one saddle at one site, by harmonic transition-state theory. Each takes its method's energies, and r²SCAN+rVV10's quantum vibrations of the atoms that the zero-point terms cover, with those under 50 cm⁻¹ raised to that. The spread is that of the methods with dispersion. It isn't the whole error, since tunnelling, other paths, anharmonic motion and the other atoms' entropy are left out. None is given where a barrier is too low for the theory, or from a molecule that the method binds by under 3kT. They haven't been checked against measurements, and aren't rates of growth or etching.", "tables": [{"of": "From the surface before the step over the saddle.", "rates": [{"celsius": 400, "log10_per_second": {"r²SCAN+rVV10": -4.8, "HSE06-D3(BJ)": -4.8, "rev-vdW-DF2": -2.7, "RPBE": -3.4}, "spread_in_decades": 2.1}, {"celsius": 600, "log10_per_second": {"r²SCAN+rVV10": -0.6, "HSE06-D3(BJ)": -0.6, "rev-vdW-DF2": 1.0, "RPBE": 0.5}, "spread_in_decades": 1.6}, {"celsius": 800, "log10_per_second": {"r²SCAN+rVV10": 2.0, "HSE06-D3(BJ)": 2.1, "rev-vdW-DF2": 3.3, "RPBE": 2.9}, "spread_in_decades": 1.3}, {"celsius": 1000, "log10_per_second": {"r²SCAN+rVV10": 3.8, "HSE06-D3(BJ)": 3.9, "rev-vdW-DF2": 5.0, "RPBE": 4.6}, "spread_in_decades": 1.2}]}]}, "notes": ["HSE06-D3(BJ)'s values are less sure, since the program warned of the surface before the step, the saddle, the path's end and the surface after the step (dispersion reference change)."], "states": {"about": "All of these are r²SCAN+rVV10's, unless a key names another method. An atom's number is its place in the cell, and a bonded neighbour is any atom within about 1.3 times the sum of the covalent radii, which at a saddle can be a mere contact. Energies count from the surface before the step, with any arriving gas far away. An imaginary wavenumber is from DFT's curvature along a direction that the optimiser's model gave, so its size is a lower limit. Stiff vibrations are the harmonic ones above 1300 cm⁻¹, of the atoms around the reacting bonds alone. Bader's charges are left out where their basins were doubtful, and on a slab with covalent bonds between like atoms, where their signs can mislead. Löwdin's are on another scale, and are too positive by the electrons that their orbitals miss, as their mean shows. Atoms' moments are Hirshfeld's. A slab's gap and edges are those of the whole thin slab at its k-points, surface states and underside included, so they aren't the material's own. Those points omit Γ, so they can overstate even the slab's gap, and serve only to compare states. Where a molecule has no bound empty level, its LUMO is a state of its box. The dipole is the whole cell's, and is positive where its positive end is on top.", "in_order": [{"state": "the surface before the step", "is": "a minimum", "energy_eV": 0.0, "lengths_Å": {"H145–H146": 4.22, "Si11–H145": 1.49, "Si10–H146": 1.49}, "stiff_vibrations_per_cm": [2160, 2171], "bonded_neighbours_Å": {"Si10": "H146 1.49, Si26 2.36, Si22 2.36, Si9 2.39", "Si11": "H145 1.49, Si27 2.36, Si23 2.36, Si12 2.40", "H145": "Si11 1.49", "H146": "Si10 1.49"}, "loewdin_charges_e": {"Si10": 0.18, "Si11": 0.16, "H145": -0.04, "H146": -0.04, "mean of all atoms": 0.04}, "moments_muB": {"cell": 0.0, "Si9": 0.58, "Si12": -0.57}, "gap_eV": {"r²SCAN+rVV10": 0.61, "HSE06-D3(BJ)": 0.94}, "band_edges_from_the_vacuum_eV": {"r²SCAN+rVV10": {"highest_filled": -5.18, "lowest_empty": -4.57}, "HSE06-D3(BJ)": {"highest_filled": -5.32, "lowest_empty": -4.38}}, "dipole_e_Å": -0.22}, {"state": "the path's start", "is": "a minimum", "energy_eV": 0.0, "lengths_Å": {"H145–H146": 4.21, "Si11–H145": 1.49, "Si10–H146": 1.49}}, {"state": "the saddle", "is": "a saddle", "energy_eV": 2.55, "lengths_Å": {"H145–H146": 0.96, "Si11–H145": 2.0, "Si10–H146": 2.02}, "angles_deg": {"Si11–H145–H146": 154, "Si10–H146–H145": 156}, "imaginary_wavenumber_per_cm": 387, "bonded_neighbours_Å": {"Si10": "Si26 2.34, Si22 2.34, Si9 2.47", "Si11": "Si27 2.34, Si23 2.34, Si12 2.49", "H145": "H146 0.96", "H146": "H145 0.96"}, "loewdin_charges_e": {"Si10": 0.06, "Si11": 0.11, "H145": -0.01, "H146": 0.0, "mean of all atoms": 0.04}, "moments_muB": {"cell": 2.0, "Si12": 0.58, "Si9": 0.58}, "gap_eV": {"r²SCAN+rVV10": 0.5, "HSE06-D3(BJ)": 0.79}, "dipole_e_Å": -0.22}, {"state": "the path's end", "is": "a minimum", "energy_eV": 2.1, "lengths_Å": {"H145–H146": 0.75, "Si11–H145": 3.87, "Si10–H146": 3.51}, "stiff_vibrations_per_cm": [4359], "bonded_neighbours_Å": {"Si10": "Si9 2.30, Si26 2.34, Si22 2.34", "Si11": "Si12 2.30, Si27 2.34, Si23 2.34", "H145": "H146 0.75", "H146": "H145 0.75"}, "loewdin_charges_e": {"Si10": 0.04, "Si11": 0.04, "H145": 0.03, "H146": 0.03, "mean of all atoms": 0.04}, "moments_muB": {"cell": 0.0, "Si9": 0.46, "Si11": -0.45, "Si12": 0.45, "Si10": -0.44}, "gap_eV": {"r²SCAN+rVV10": 0.52, "HSE06-D3(BJ)": 0.84}, "dipole_e_Å": -0.25}, {"state": "the surface after the step", "is": "a minimum", "bonded_neighbours_Å": {"Si10": "Si9 2.34, Si26 2.39, Si22 2.39", "Si11": "Si27 2.33, Si23 2.33, Si12 2.34"}, "loewdin_charges_e": {"Si10": -0.12, "Si11": 0.24, "mean of all atoms": 0.04}, "gap_eV": {"r²SCAN+rVV10": 0.59, "HSE06-D3(BJ)": 0.97}, "band_edges_from_the_vacuum_eV": {"r²SCAN+rVV10": {"highest_filled": -5.35, "lowest_empty": -4.76}, "HSE06-D3(BJ)": {"highest_filled": -5.51, "lowest_empty": -4.55}}, "dipole_e_Å": -0.33}, {"state": "the leaving gas", "is": "a molecule of H₂", "lengths_Å": {"H145–H146": 0.74}, "stiff_vibrations_per_cm": [4428], "bonded_neighbours_Å": {"H145": "H146 0.74", "H146": "H145 0.74"}, "loewdin_charges_e": {"H145": 0.04, "H146": 0.04, "mean of all atoms": 0.04}, "homo_lumo_gap_eV": {"r²SCAN+rVV10": 10.91, "HSE06-D3(BJ)": 11.49}}]}, "structures": {"about": "Positions in Å of the reacting groups and the atoms that hold them, with the vacuum along +z. The slab is periodic in its plane, so two bonded atoms may be printed a cell apart. The minima and saddles are r²SCAN+rVV10's.", "the path's start": "Si9 0.67 7.69 14.90; Si10 3.05 7.69 15.00; Si11 8.32 7.69 14.97; Si12 10.71 7.69 14.94; Si22 3.74 5.80 13.75; Si23 7.80 5.71 13.80; Si26 3.74 9.58 13.75; Si27 7.80 9.67 13.80; H145 7.82 7.69 16.38; H146 3.61 7.69 16.38", "the saddle": "Si9 0.93 7.69 14.97; Si10 3.39 7.69 14.98; Si11 7.99 7.69 14.86; Si12 10.48 7.69 15.01; Si22 3.77 5.78 13.69; Si23 7.75 5.66 13.73; Si26 3.77 9.60 13.69; Si27 7.75 9.72 13.73; H145 6.21 7.68 15.76; H146 5.25 7.68 15.78", "the path's end": "Si9 0.70 7.69 14.80; Si10 3.00 7.69 14.88; Si11 8.39 7.69 14.81; Si12 10.70 7.69 14.89; Si22 3.74 5.78 13.76; Si23 7.80 5.65 13.81; Si26 3.74 9.60 13.76; Si27 7.80 9.72 13.81; H145 5.90 9.89 16.78; H146 5.28 9.49 16.87"}, "notes_on_the_results": {"doubts": ["A further relaxation, which began with an unpaired electron on each lone dangling bond, lowered the surface before the step by 0.34 eV in r²SCAN+rVV10, and the values use that form. The way to it wasn't calculated, and any other state with two such bonds may be too high by about as much.", "In at least one state a bare dimer is flat, with opposed spins, where the clean face's are buckled. ", "The products apart lie below the path's end, so the surface or the molecule has rearranged, and the desorption energy is no plain binding energy.", "The total spin changes between the path's start and the saddle. The crossing between the spin states wasn't calculated, and may lie higher or slow the step.", "The total spin changes between the saddle and the path's end. The crossing between the spin states wasn't calculated, and may lie higher or slow the step.", "The program warned of the electronic state or energy of the saddle (changed order).", "The program warned of the electronic state or energy of the path's end (changed order)."]}, "run_times": ["relaxations with the learned potential PET-MAD and D3(BJ) (146 atoms): 89 s on 8 vCPUs (AMD EPYC).", "r²SCAN+rVV10 relaxation in our DFT code, with the learned potential PET-MAD choosing the steps, 8 runs (144 to 148 atoms): 53 to 307 s each on 16 vCPUs (AMD EPYC, Intel Xeon).", "r²SCAN+rVV10 single point in our DFT code, with a search for lower electronic states, 11 runs (144 to 146 atoms): 129 to 589 s each on 16 vCPUs (AMD EPYC, Intel Xeon).", "search for the step's paths with the learned potential PET-MAD and D3(BJ) (146 atoms): 1,146 s on 16 vCPUs (Intel Xeon).", "r²SCAN+rVV10 search for saddles and their ends in our DFT code, with the learned potential PET-MAD choosing the steps (146 atoms): 2,211 s on 16 vCPUs (AMD EPYC).", "r²SCAN+rVV10 relaxation of a molecule in our DFT code, with the learned potential PET-MAD choosing the steps (2 atoms): 12 s on 8 vCPUs (Intel Xeon).", "r²SCAN+rVV10 single point of a molecule in our DFT code, with a search for lower electronic states (2 atoms): 20 s on 8 vCPUs (Intel Xeon).", "rev-vdW-DF2 single point of a molecule in our DFT code, with a search for lower electronic states (2 atoms): 13 s on 8 vCPUs (AMD EPYC).", "RPBE single point of a molecule in our DFT code, with a search for lower electronic states (2 atoms): 9 s on 8 vCPUs (Intel Xeon).", "HSE06-D3(BJ) single point of a molecule in our DFT code, with a search for lower electronic states (2 atoms): 14 s on 8 vCPUs (Intel Xeon).", "rev-vdW-DF2 single point in our DFT code, with a search for lower electronic states (146 atoms): 193 s on 16 vCPUs (AMD EPYC).", "RPBE single point in our DFT code, with a search for lower electronic states (146 atoms): 184 s on 16 vCPUs (Intel Xeon).", "HSE06-D3(BJ) single point in our DFT code, with a search for lower electronic states (146 atoms): 753 s on 16 vCPUs (AMD EPYC).", "rev-vdW-DF2 single points on 3 structures in our DFT code, with a search for lower electronic states (146 atoms): 941 s on 16 vCPUs (Intel Xeon).", "RPBE single points on 3 structures in our DFT code, with a search for lower electronic states (146 atoms): 1,063 s on 16 vCPUs (Intel Xeon).", "HSE06-D3(BJ) single points on 3 structures in our DFT code, with a search for lower electronic states (146 atoms): 2,984 s on 16 vCPUs (Intel Xeon).", "r²SCAN+rVV10 force constants by finite differences in our DFT code, 4 runs (144 to 146 atoms): 470 to 3,772 s each on 16 vCPUs (AMD EPYC).", "r²SCAN+rVV10 force constants by finite differences in our DFT code (2 atoms): 35 s on 8 vCPUs (Intel Xeon)."]}